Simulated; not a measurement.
{"subject": "Segregation of Ti in place of Al to the coincidence interface of RuAl(110) with Ti-terminated TiN(111)", "series": ["Guests in place of Al at the coincidence interface of RuAl(110) with Ti-terminated TiN(111), in which the guest changes", "Ti in place of Al at the interfaces of RuAl (CsCl type), in which the other material or the faces that meet changes"], "method": "Plane-wave PAW r²SCAN, at a cutoff of 510 eV, with no spin–orbit coupling, zero-point energy or entropy. The periodic cell has 303 sites and one guest for every 1.64 nm² of the interface, 8.9 Å from its images. Its size is fixed, and its second interface, whose atoms are held, is 12.9 Å away across the RuAl. The learned potential PET-MAD proposed forms at the interface from 98 starts. r²SCAN relaxed 14 of those forms, mostly the likeliest to be lowest. The perfect crystal, in a cell of 128 sites, was searched likewise. Throughout, the perfect crystal included, the guest replaces one Al atom. It may prefer another sort of site, which isn't compared here. A guest beside a vacancy wasn't tried, and a large one may lie lower there. Nor was it tried on the sites of the TiN or inside that, where it may lie lower. Relaxations ran to 0.015 eV/Å, looser than the program's default, on 3 k-points with a Gaussian smearing of 0.25 eV. Each energy is a single point on 17 k-points, at a smearing of 0.15 eV, with a search for lower electronic states, extrapolated to no smearing. In those the program solves a few k-points and interpolates to the rest, which isn't its default, and the search's trials take a coarser mesh. The other cells' meshes are about as dense. The other methods are such single points on r²SCAN's lowest structures, scaled to their own volume of RuAl: PBEsol (480 eV, lengths × 0.9975) and RPBE (480 eV, lengths × 1.0131). Neighbours are an element's atoms up to 1.25 times as far as its nearest. A segregation energy is a form's energy less that of the guest's lowest form in the perfect crystal, so a negative one means that the interface binds it. Whether the guest would dissolve or precipitate isn't tested.", "known_errors": "In our tests on 6 cases at interfaces, twice the area moved the lowest segregation energy by 0.04 eV on average (8% of the mean size, and at most 0.11 eV), and the change in the work of separation by 0.07 eV on average (8% of the mean size, and at most 0.18 eV). Harder searches on other potentials found a form over 0.05 eV lower, in the bulk or at the interface, in none of 20 random cases, and on the faces in 4 of 20. None of those tests had a compound wire or SiO2. ", "lab_check": "Too few measurements could be compared to pass or fail our segregation energies at interfaces. Against the only one, a loosely measured enthalpy at Al's interface with Al₂O₃, r²SCAN bound the guest too weakly, by 57% of the measured size.", "clean_interface": {"method": "r²SCAN", "surface_cells_of_wire_and_partner": [13, 21], "angle_between_their_shortest_lattice_vectors_deg": 11.3, "wire_strain_percent": 0, "partner_principal_strains_percent": [1.7, -1.2], "wire_thickness_A": 12.9, "partner_thickness_A": 9.5, "wire_atoms_in_a_full_layer": 26, "wire_atoms_added_at_the_interface": 0, "wires_outer_layers": [{"atoms": 26, "spacing_from_the_partners_first_layer_A": 2.29}], "pairs_across_the_interface": {"Al-N": {"shortest_A": 3.57}, "Al-Ti": {"shortest_A": 2.63, "within_3.37_A": {"pairs_per_nm2": 20.8, "mean_A": 2.97}}, "Ru-N": {"shortest_A": 3.34}, "Ru-Ti": {"shortest_A": 2.37, "within_3.67_A": {"pairs_per_nm2": 28.1, "mean_A": 2.94}}}, "work_of_separation_J_m2": 4.7, "work_of_parting_one_layer_within_the_wire_J_m2": 4.18, "found_by": "learned potentials' searches over translations and the number of the wire's formula units, with the lowest forms relaxed in r²SCAN. The orientation and termination were chosen, and the interface was kept sharp."}, "in_the_perfect_crystal": [{"form": "in place of Al", "r²SCAN": {"site_without_the_guest": {"neighbours": "8 Ru at a mean 2.58 Å and 6 Al at a mean 2.98 Å", "Voronoi_volume_A3": 13.3}, "guest_to_neighbours_A": {"Ru": [2.61, 2.61, 2.61, 2.61, 2.61, 2.61, 2.61, 2.61], "Al": [2.98, 2.98, 2.98, 2.98, 2.98, 2.98]}, "guest_Voronoi_volume_A3": 13.5, "largest_move_of_the_host_A": 0.02, "guest_Bader_charge_e": 1.5}}], "at_the_interface": [{"form": "in place of Al, 3.2 Å from the plane", "such_places_per_nm2": 0.61, "r²SCAN": {"site_without_the_guest": {"neighbours": "8 Ru at a mean 2.63 Å and 6 Al at a mean 2.98 Å", "Voronoi_volume_A3": 13.7}, "guest_to_neighbours_A": {"Ru": [2.58, 2.58, 2.58, 2.59, 2.63, 2.63, 2.8, 2.82], "Al": [2.91, 2.95, 2.96, 2.98, 3.02, 3.02]}, "guest_Voronoi_volume_A3": 14.0, "largest_move_of_the_host_A": 0.03, "guest_Bader_charge_e": 1.49, "segregation_energy_eV": 0.03}}, {"form": "in place of Al, 3.2 Å from the plane", "such_places_per_nm2": 0.61, "r²SCAN": {"site_without_the_guest": {"neighbours": "8 Ru at a mean 2.62 Å and 6 Al at a mean 2.97 Å", "Voronoi_volume_A3": 13.6}, "guest_to_neighbours_A": {"Ru": [2.57, 2.58, 2.59, 2.59, 2.61, 2.63, 2.79, 2.81], "Al": [2.87, 2.94, 2.96, 3.0, 3.01, 3.02]}, "guest_Voronoi_volume_A3": 13.9, "largest_move_of_the_host_A": 0.03, "guest_Bader_charge_e": 1.49, "segregation_energy_eV": 0.03}}, {"form": "in place of Al, 3.2 Å from the plane", "such_places_per_nm2": 0.61, "r²SCAN": {"site_without_the_guest": {"neighbours": "8 Ru at a mean 2.62 Å and 6 Al at a mean 2.97 Å", "Voronoi_volume_A3": 13.6}, "guest_to_neighbours_A": {"Ru": [2.57, 2.58, 2.59, 2.59, 2.6, 2.63, 2.76, 2.81], "Al": [2.87, 2.94, 3.0, 3.0, 3.01, 3.01]}, "guest_Voronoi_volume_A3": 13.9, "largest_move_of_the_host_A": 0.03, "guest_Bader_charge_e": 1.49, "segregation_energy_eV": 0.04}}, {"form": "in place of Al, 3.3 Å from the plane", "such_places_per_nm2": 0.61, "r²SCAN": {"site_without_the_guest": {"neighbours": "8 Ru at a mean 2.61 Å and 6 Al at a mean 2.96 Å", "Voronoi_volume_A3": 13.4}, "guest_to_neighbours_A": {"Ru": [2.55, 2.56, 2.57, 2.59, 2.6, 2.63, 2.71, 2.82], "Al": [2.82, 2.91, 2.99, 3.0, 3.01, 3.02]}, "guest_Voronoi_volume_A3": 13.6, "largest_move_of_the_host_A": 0.03, "guest_Bader_charge_e": 1.49, "segregation_energy_eV": 0.1}}, {"form": "in place of Al, 3.2 Å from the plane", "such_places_per_nm2": 0.61, "r²SCAN": {"site_without_the_guest": {"neighbours": "8 Ru at a mean 2.61 Å and 6 Al at a mean 2.97 Å", "Voronoi_volume_A3": 13.5}, "guest_to_neighbours_A": {"Ru": [2.57, 2.58, 2.59, 2.6, 2.61, 2.62, 2.74, 2.77], "Al": [2.91, 2.93, 2.96, 2.98, 3.0, 3.01]}, "guest_Voronoi_volume_A3": 13.8, "largest_move_of_the_host_A": 0.03, "guest_Bader_charge_e": 1.5, "segregation_energy_eV": 0.1}}, {"form": "in place of Al, 3.3 Å from the plane", "such_places_per_nm2": 0.61, "r²SCAN": {"site_without_the_guest": {"neighbours": "8 Ru at a mean 2.61 Å and 6 Al at a mean 2.96 Å", "Voronoi_volume_A3": 13.4}, "guest_to_neighbours_A": {"Ru": [2.56, 2.56, 2.57, 2.6, 2.6, 2.62, 2.71, 2.79], "Al": [2.84, 2.92, 2.98, 2.99, 3.01, 3.02]}, "guest_Voronoi_volume_A3": 13.6, "largest_move_of_the_host_A": 0.04, "guest_Bader_charge_e": 1.49, "segregation_energy_eV": 0.11}}, {"form": "in place of Al, 3.4 Å from the plane (the tightest site)", "such_places_per_nm2": 0.61, "r²SCAN": {"site_without_the_guest": {"neighbours": "8 Ru at a mean 2.60 Å and 6 Al at a mean 2.95 Å", "Voronoi_volume_A3": 13.3}, "guest_to_neighbours_A": {"Ru": [2.51, 2.56, 2.56, 2.61, 2.62, 2.63, 2.65, 2.82], "Al": [2.88, 2.95, 2.95, 2.98, 2.98, 2.99]}, "guest_Voronoi_volume_A3": 13.6, "largest_move_of_the_host_A": 0.03, "guest_Bader_charge_e": 1.48, "segregation_energy_eV": 0.14}}, {"form": "in place of Al, 1.2 Å from the plane (the roomiest site)", "such_places_per_nm2": 0.61, "r²SCAN": {"site_without_the_guest": {"neighbours": "6 Ru at a mean 2.58 Å, 3 Ti at a mean 2.98 Å and 4 Al at a mean 2.98 Å", "Voronoi_volume_A3": 14.5}, "guest_to_neighbours_A": {"Ru": [2.48, 2.54, 2.58, 2.61, 2.63, 2.68], "Ti": [2.82, 3.0, 3.3], "Al": [2.84, 2.93, 3.04, 3.06]}, "guest_Voronoi_volume_A3": 14.7, "largest_move_of_the_host_A": 0.04, "guest_Bader_charge_e": 1.33, "segregation_energy_eV": 0.47}}], "lowest_form": {"segregation_energy_eV": {"r²SCAN": 0.03, "PBEsol": 0.02, "RPBE": 0.01}, "agreement": "In r²SCAN, PBEsol and RPBE the value is within 0.05 eV of zero."}, "cohesion": {"method": "The cell is parted between its two materials by 13 Å of vacuum, with a dipole correction, and relaxed. The change in the work of separation is the guest's energy on the faces less that in its lowest form at the interface (Rice and Wang's measure), so a positive one strengthens it and a negative one embrittles it. This is ideal brittle parting, with no plasticity, and it matters only as far as the guest gathers there. r²SCAN relaxed 2 of the potential's forms on the faces. The two materials stay joined at the cell's second interface.", "lab_check": "This sort missed its lab check, of the sign of a guest's effect on adhesion. With the guest in the lowest form that counted on either face, r²SCAN (in some cases r²SCAN+rVV10) had the right sign in 12 of 13 cases where it lowers a measured adhesion, and in 6 of 11 where it raises one (3 of 11 before we found values on oxides' faces unsound, and stopped counting them). With the guest kept on the wire's face those were 9 of 13 and 9 of 11. Most of the measurements are loose, and a bare face can be far more reactive than a real one.", "doubts": ["Some of these results are doubtful; see the notes after them."], "with_the_guest_on_the_face_of_the_wire": {"form": "in place of Al, 2.0 Å beneath the outermost plane of the face of RuAl", "r²SCAN": {"site_without_the_guest": {"neighbours": "8 Ru at a mean 2.58 Å and 6 Al at a mean 2.98 Å", "Voronoi_volume_A3": 13.2}, "guest_to_neighbours_A": {"Ru": [2.58, 2.58, 2.6, 2.6, 2.61, 2.61, 2.62, 2.63], "Al": [2.94, 2.94, 2.98, 2.98, 3.01, 3.01]}, "guest_Voronoi_volume_A3": 13.5, "largest_move_of_the_host_A": 0.05, "guest_Bader_charge_e": 1.5, "change_in_work_function_eV": 0.0, "segregation_energy_eV": -0.07}, "change_in_work_of_separation_eV_per_guest": {"r²SCAN": -0.11, "PBEsol": -0.08, "RPBE": -0.07}, "at_this_coverage": {"r²SCAN": {"J_m2": -0.01, "percent_of_the_clean_work": -0.2}}, "agreement": "The methods agree on the sign. In r²SCAN, PBEsol and RPBE it lowers the work of this parting, which may not be the easiest. They span 0.04 eV, or 36% of the largest."}, "with_the_guest_on_the_face_of_the_other_material": "No form there counted, so there's no value, though that parting may be the easier one.", "notes_on_the_results": {"doubts": ["In r²SCAN, PBEsol and RPBE, on the faces, the cell without the guest is magnetic, and the guest can change its moments.", "The clean RuAl parts more easily within itself, so this isn't where the joint would break, and its own atoms may also gain by staying on the other face."]}}, "structure": {"about": "The lowest form at the interface, relaxed in r²SCAN, in Å, from the guest outwards. The interface is normal to z.", "cell": [[-2.983, 8.436, 0.0], [-17.896, -4.218, 0.0], [0.049, 0.296, 22.402]], "atoms": "Ti 0.00 0.00 0.00; Ru -1.52 -2.08 0.03; Ru 1.52 2.08 0.00; Ru -1.52 0.02 -2.09; Ru 1.51 -0.01 -2.10; Ru 1.52 -2.14 0.03; Ru -1.52 2.15 0.02; Ru -1.55 0.10 2.33; Ru 1.61 -0.08 2.32; Al -0.02 2.10 2.02; Al 0.05 -2.10 2.06; Al -0.01 -2.10 -2.09; Al 0.00 2.11 -2.10; Al 3.02 -0.06 0.02; Al -3.02 0.06 0.05; Al -3.04 -1.96 2.03; Al 3.07 1.98 2.00; Al -0.04 -4.18 0.06; Al 0.03 4.18 0.05; Al -0.01 0.01 -4.20; Al -3.00 -2.09 -2.13; Al 3.00 -2.12 -2.12; Al -3.00 2.13 -2.10; Al 2.99 2.10 -2.17; Al -3.12 2.19 2.04; Al 3.13 -2.23 2.05; Ti 1.02 1.12 4.41; Ti -0.98 -1.12 4.44; Ru -1.51 -4.19 -2.06; Ru 1.49 -4.21 -2.05; Ru 1.55 4.08 2.26; Ru 1.48 -2.09 -4.20; Ru 1.51 4.20 -2.09; Ru -1.49 2.12 -4.20; Ru 4.49 2.05 -0.08; Ru -4.50 -2.04 -0.05; Ru -1.51 -2.11 -4.21; Ru -4.48 0.03 -2.11; Ru 4.47 -0.02 -2.14; Ru -1.55 -4.12 2.28; Ru 1.48 2.13 -4.25; Ru -1.49 4.20 2.26; Ru 4.51 -2.16 -0.03; Ru -4.53 2.16 0.00; Ti 1.91 -1.70 4.43; Ti -1.91 1.71 4.45; Al 3.03 4.18 0.01; Al -3.04 -4.17 0.04; Ru 4.67 -0.13 2.21; Al -3.00 0.00 -4.22; Al 2.98 0.02 -4.24; Ru -4.68 0.10 2.23; N 0.66 -0.54 5.60; Ti 0.00 -3.92 4.37; Al 0.00 -4.21 -4.12; Ti -3.87 -0.48 4.42; Ti -0.01 3.99 4.36; Ti 3.93 0.51 4.39; Al 0.01 4.24 -4.15; Al 6.01 -0.05 -0.07; N -0.31 2.28 5.57; Al -6.03 0.07 -0.05; N -2.26 0.05 5.62; Ti -2.95 -3.38 4.40; Ti 2.97 3.42 4.39; N 2.63 1.69 5.55; N -1.31 -2.78 5.61; Ru 4.49 4.11 2.24; Ru -1.49 0.00 -6.32; Ru 1.46 0.04 -6.33; Ru -4.52 -4.07 2.28; Ru -4.47 2.10 -4.23; Ru -4.49 -4.20 -2.12; Ru 4.47 4.21 -2.16; Ru 4.46 -2.08 -4.27; Ru -4.47 -2.12 -4.29; Ru 4.45 2.13 -4.31; Al 6.02 1.97 1.86; Al -0.05 -2.09 -6.28; Al -6.07 -1.94 1.86; Al -3.00 -4.23 -4.18; Al 0.00 2.14 -6.33; Al 2.97 4.24 -4.23; Al -5.96 -2.09 -2.23; Al 5.95 2.10 -2.25; Al 5.97 -2.12 -2.18; Al -5.99 2.13 -2.15; N 3.60 -1.14 5.56; N 1.65 -3.36 5.62; Al 6.10 -2.21 1.98; Al -6.14 2.20 2.04; Ti -0.64 0.58 6.81; Ti 4.90 -2.28 4.45; Ti -4.87 2.31 4.46; N -3.27 2.86 5.58; Ti 2.33 -0.02 6.77; Ti 0.33 -2.23 6.81; Al -2.93 2.09 -6.29; Al 2.93 -2.05 -6.33; Al 5.95 4.20 -0.07; Al -5.97 -4.18 -0.05; Al -5.95 -0.01 -4.25; Al 5.95 0.01 -4.28; N -4.27 -2.18 5.54; Al -2.99 -2.14 -6.36; N 1.65 4.49 5.60; Al 2.94 2.17 -6.41; Ti 1.33 2.82 6.76; Ti -2.64 -1.64 6.79; Ru 1.49 -4.18 -6.22; N -5.22 0.64 5.59; Ru -1.49 -4.26 -6.22; Ru 7.44 2.08 -0.19; Ti -1.65 3.40 6.77; Ru -7.47 -2.06 -0.18; Ru 4.43 0.06 -6.38; Ru -4.45 -0.04 -6.36; Ru 1.46 4.29 -6.32; Ru 7.46 -0.01 -2.20; Ru 7.48 -2.14 -0.08; Ru -7.47 0.02 -2.18; Ti -3.60 1.18 6.81; Ru -7.50 2.15 -0.05; Ti -5.90 -2.77 4.40; Ti 5.95 2.80 4.41; Ru 7.66 -0.04 2.11; N 5.60 1.09 5.53; Ru -7.70 0.07 2.14; Ti 3.32 -2.82 6.79; Ti -6.83 0.12 4.35; Ti 6.86 -0.08 4.33; N -3.27 -5.00 5.56; N 1.01 1.12 8.03; N -0.98 -1.09 8.05; N 4.65 3.89 5.57; Ti -1.62 -4.45 6.78; Ti 4.30 2.21 6.74; Al -0.07 0.04 -8.34; N 2.00 -1.69 8.04; N -1.97 1.73 8.04; Al 5.95 4.23 -4.30; Al -5.97 -4.23 -4.28; Ti -4.91 -5.52 4.36; Ti 5.30 -0.62 6.73; Ti 4.97 5.53 4.37; Ru 7.34 4.12 2.18; Ru -7.39 -4.07 2.17; N 6.61 -1.76 5.50; Ti -5.60 -1.04 6.73; Ru 7.44 4.22 -2.20; Ru -7.45 -4.21 -2.19; Ru 1.28 -2.06 -8.51; Al -2.88 -0.06 -8.37; Al 2.83 0.11 -8.39; Ru -7.46 2.09 -4.29; Ru 7.45 -2.09 -4.32; Ru -4.46 -4.28 -6.36; Ru 7.44 2.11 -4.35; Ru -7.45 -2.12 -4.34; Ru 4.44 4.27 -6.40; Al -5.92 2.05 -6.36; N 0.01 3.94 8.03; N 0.02 -3.90 8.05; N 3.99 0.51 8.00; N -3.96 -0.49 8.02; Al 5.92 -2.05 -6.42; Ru -1.38 2.21 -8.59; Al 8.98 0.00 -0.12; Ru -1.56 -2.25 -8.57; Al -9.01 0.02 -0.11; Al 5.93 2.15 -6.45; Al -5.94 -2.16 -6.45; Ti -4.60 -3.86 6.74; Ru 1.47 2.23 -8.64; Ti 3.34 5.02 6.75; N -2.96 -3.30 8.02; N 3.00 3.32 8.00; Al 0.02 -4.23 -8.15; N -7.24 -1.57 5.48; Al 8.92 2.13 1.74; Al -0.07 4.37 -8.26; Ti 0.70 -0.56 9.31; N -6.27 -4.40 5.52; Al 8.95 -2.11 -2.23; Al 9.02 -2.14 1.93; Al -8.96 2.12 -2.21; Al -8.96 -2.11 -2.28; Al -9.06 2.18 1.97; Ti -0.33 2.25 9.28; Ti -2.30 0.04 9.28; Ti -6.60 1.78 6.77; N 4.99 -2.30 8.00; N -4.96 2.33 8.02; Ru -4.24 2.05 -8.54; Ti 2.66 1.63 9.25; Ti -1.31 -2.76 9.28; Al -2.89 -4.38 -8.27; Ru -7.41 -0.04 -6.40; Ru 4.27 -1.97 -8.61; Ru 7.42 0.03 -6.42; Al 2.90 4.36 -8.39; Al -8.95 -0.01 -4.30; Al 8.94 0.00 -4.31; Ru 4.40 2.25 -8.66; N 7.65 3.27 5.51; N -8.21 1.23 5.54; Ru -4.44 -2.24 -8.69; Ti 1.69 -3.37 9.29; Ti 7.29 1.58 6.71; Ti 3.68 -1.17 9.27; Ti -8.92 -2.08 4.37; N 8.60 0.45 5.49; Ti 6.33 4.40 6.72; Al -5.81 -0.08 -8.44; Al 5.82 0.13 -8.44; Ti -3.33 2.88 9.30; N -5.95 -2.70 7.98; N 5.99 2.71 7.97; Ti 1.70 4.44 9.26; Ti -4.31 -2.15 9.26; N -0.66 0.60 10.50; N 6.66 6.05 5.50; N -6.94 0.10 7.98; N 6.98 -0.10 7.96; Ru 10.43 -2.10 -0.09; Ti -7.60 -3.24 6.72; Ti -5.30 0.65 9.23; Ru -7.46 -6.33 -4.34; Ru 7.47 4.21 -6.42; Ti 8.28 -1.23 6.69; Ru -7.45 -4.25 -6.43; N 0.38 -2.24 10.51; N 2.37 -0.03 10.50; Ti -9.86 0.71 4.35; Ti 9.91 -0.68 4.34; Ti 0.98 0.82 -10.78; Ti 5.66 1.03 9.21; N 1.35 2.76 10.43; Ti -0.98 -1.41 -10.75; Ti -8.57 -0.45 6.70; N -4.96 -5.51 7.98; N 4.99 5.53 7.97; N -2.65 -1.61 10.48; Ti -3.32 -4.97 9.27; Ti 4.67 3.83 9.24; Ti -2.09 1.42 -10.75; Ti 2.07 -2.00 -10.74; N -1.65 3.38 10.49; N -3.69 1.20 10.46; Al 5.97 4.24 -8.42; Al -5.94 -4.36 -8.43; Al -8.92 2.07 -6.45; Al 8.93 -2.10 -6.47; Al -8.94 -2.13 -6.47; N 3.38 -2.87 10.47; Ti 0.00 3.56 -10.81; Ru -7.27 2.02 -8.63; N 4.35 2.15 10.40; Ti 6.66 -1.77 9.24; Ti -4.05 -0.78 -10.77; N -1.67 -4.44 10.51; Ti -0.05 -4.22 -10.77; Ru 7.35 -2.02 -8.71; Ti 4.04 0.20 -10.85; Ti 2.98 2.93 -10.80; Ru 7.44 2.14 -8.67; Ru -7.41 -2.19 -8.69; N 5.38 -0.64 10.44; Ti -3.06 -3.53 -10.80; Ti -7.29 -1.55 9.22; N -5.65 -1.00 10.44; Ti -9.60 2.39 6.71; Ti -6.27 -4.37 9.21; N 3.37 4.95 10.45; N -4.64 -3.83 10.46; Ti -5.12 2.01 -10.75; N 8.96 2.11 7.95; Ti 5.01 -2.60 -10.79; Al -8.83 -0.06 -8.44; Al 8.89 0.02 -8.46; N 7.97 4.92 7.96; Ti 7.65 3.25 9.23; Ti -8.30 1.24 9.19; N -6.68 1.79 10.41; Ti 5.96 2.36 -10.76; Ti 8.65 0.44 9.19; Ti -6.01 -2.93 -10.80; N 9.96 -0.70 7.95; N 7.33 1.57 10.38; Ti 6.64 6.07 9.20; Ti 7.03 -0.39 -10.83; N 6.31 4.36 10.43; Ti -7.07 -0.18 -10.86; Ti 4.94 5.23 -10.81; Ru -7.44 -6.41 -8.72; N -7.60 -3.23 10.39; Ti -5.09 -5.82 -10.82; N 8.33 -1.25 10.41; N -8.63 -0.43 10.42; Ti 8.93 1.83 -10.77; Ti 7.86 4.64 -10.85; N -9.64 2.38 10.38; Ti 9.92 -0.97 -10.84"}, "run_times": ["relaxations with the learned potential PET-MAD, which propose the guest's sites, 3 runs (128 to 303 atoms): 53 to 483 s each on 16 vCPUs (AMD EPYC).", "r²SCAN relaxation, 2 runs (128 atoms): 128 to 169 s each on 8 vCPUs (AMD EPYC, AMD EPYC 9755).", "r²SCAN single point, with a search for lower electronic states, in the DFT code, 2 runs (128 to 303 atoms): 37 to 88 s each on one H200.", "r²SCAN single point, with a search for lower electronic states, in the DFT code (128 atoms): 699 s on 16 vCPUs (Intel Xeon).", "PBEsol stresses of the perfect crystal, for its lattice, in the DFT code (2 atoms): 5 s on 16 vCPUs (AMD EPYC).", "PBEsol single point, with a search for lower electronic states, in the DFT code (128 atoms): 196 s on 16 vCPUs (Intel Xeon).", "PBEsol single point, with a search for lower electronic states, in the DFT code, 3 runs (128 to 303 atoms): 22 to 66 s each on one H200.", "RPBE stresses of the perfect crystal, for its lattice, in the DFT code (2 atoms): 5 s on 16 vCPUs (AMD EPYC).", "RPBE single point, with a search for lower electronic states, in the DFT code (128 atoms): 147 s on 16 vCPUs (AMD EPYC).", "RPBE single point, with a search for lower electronic states, in the DFT code, 5 runs (128 to 303 atoms): 24 to 60 s each on one H100.", "r²SCAN relaxation, 2 runs (303 atoms): 16 to 90 s each on one H200.", "r²SCAN relaxation, 15 runs (303 atoms): 432 to 2,045 s each on 16 vCPUs (AMD EPYC, AMD EPYC 9755, Intel Xeon).", "r²SCAN single point, with a search for lower electronic states, in the DFT code, 8 runs (303 atoms): 1,176 to 2,658 s each on 32 vCPUs (AMD EPYC, Intel Xeon).", "PBEsol single point, with a search for lower electronic states, in the DFT code, 2 runs (303 atoms): 45 to 61 s each on one H100.", "r²SCAN relaxation, 3 runs (303 atoms): 73 to 83 s each on one H100.", "r²SCAN single point, with a search for lower electronic states, in the DFT code, 2 runs (303 atoms): 256 s each on one H100."]}